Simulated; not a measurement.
{"formula": "Sr5In2P6", "space_group": "Pbam", "property": "surface energy and band edges", "of": {"face": "(1 1 0)", "terminations": ["half a plane of Sr, with In at 0.53 Å beneath it as cut", "half a plane of Sr, with P at 0.76 Å beneath it as cut"]}, "method": {"name": "r²SCAN+rVV10 on a slab, with HSE06 for the band edges that are marked so", "program": "dft", "known_error": "In our tests on ten faces, ionisation energies were on average 0.4 eV off in HSE06 and 0.8 in r²SCAN, and up to 1.1 and 1.7 too low (MgO), and seven faces' affinities 0.3 and 0.4 eV off on average, and up to 0.9 and 1.2; the surface energy is untested."}, "notes": ["The band edges are the crystal's own, and leave out the face's states in the gap, which either side may hold.", "The cut leaves half of one plane on each side, and a face that ends in a whole plane can have very different values.", "The cut breaks 13.0 Sr–P (3.08 to 3.23 Å) and 1.3 In–P (2.86 Å) bonds per nm², for the two new faces together.", "The slab's two sides differ, so its energy and stress are their means, and any pair of numbers is in the order of the terminations.", "The slab is bare and stoichiometric. A learned potential (PET-OMat) chose its cut and starting positions, from which r²SCAN+rVV10 relaxed it, with its middle held. A reconstruction may have been missed."], "caution": "Some of these results are doubtful; see the notes after them.", "structure": {"cell": {"a": 11.792, "b": 13.554, "c": 4.27}, "sites": [["Sr", "2a", 0, 0, 0], ["Sr", "4g", 0.0846, 0.2558, 0], ["Sr", "4g", 0.1776, 0.5131, 0], ["In", "4h", 0.1727, 0.7152, 0.5], ["P", "4g", 0.1617, 0.8202, 0], ["P", "4h", 0.0157, 0.4174, 0.5], ["P", "4h", 0.1546, 0.1015, 0.5]], "relaxed_in": "r²SCAN+rVV10", "starting_structure": "a guess, made by putting other elements into another crystal's structure, and relaxing or resizing it with learned potentials", "slab": {"atoms": 156, "thickness_A": 26.7, "surface_cell": {"a": 8.54, "b": 17.97, "gamma": 90.0}}}, "values": {"mean_surface_energy_J_per_m2": 0.81, "ionisation_energy_eV": [3.1, 2.71], "electron_affinity_eV": [2.51, 2.13], "ionisation_energy_hse06_eV": [3.25, 2.88], "electron_affinity_hse06_eV": [2.26, 1.89], "filled_surface_states_above_valence_top_eV": 0.15, "mean_tensile_surface_stress_averaged_over_directions_N_per_m": 0.5, "outer_atoms_move_out_from_slab_middle_A": [{"Sr": -0.2}, {"Sr": -0.37}]}, "ground_state": {"method": "r²SCAN+rVV10", "program": "dft", "energy_above_hull_meV_per_atom": 0, "magnetic_order": "none"}, "notes_on_the_results": {"notes": ["Another cut of this face, which the learned potential puts about as low or lower, wasn't calculated to the end or failed a check.", "The remaining notes are on the crystal's structure and ground state.", "At its size, the gap in r²SCAN+rVV10 is typically 20 to 40% too narrow, by our tests, and can be under half the real one."]}, "run_times": {"this_property": ["The learned potential PET-OMat, first guess at the structure, which DFT may not use (26 atoms): 11 s on 4 vCPUs (AMD EPYC).", "The learned potential PET-OMat, screening and relaxations of candidate slabs, 3 runs (at most 128 atoms): from 72 s (1 face) to 6.4 min (12 faces) on 16 vCPUs (AMD EPYC), summing to 9.3 min.", "r²SCAN+rVV10 single point, 26 runs: from 12 s (26 atoms, 63 k-points) to 5.8 min (78 atoms, 52 k-points, cell with vacuum) on 16 vCPUs (AMD EPYC), summing to 40 min.", "r²SCAN+rVV10 single point (156 atoms, 28 k-points, cell with vacuum): 16 min on 32 vCPUs (Intel Xeon).", "r²SCAN+rVV10 single point (26 atoms, 8 k-points, cell with vacuum): 30 s on 4 vCPUs (AMD EPYC).", "r²SCAN+rVV10 relaxation in a fixed cell, 10 runs (cell with vacuum): from 23 s (26 atoms, 12 k-points, 6 steps) to 5.5 min (156 atoms, 6 k-points, 5 steps) on 16 vCPUs, summing to 19 min.", "r²SCAN+rVV10 single point with band energies, 3 runs: from 12 s (26 atoms, 32 k-points, bands at 1 k-point) to 16 min (156 atoms, 8 k-points, bands at 14 k-points, cell with vacuum) on 16 vCPUs, summing to 18 min.", "r²SCAN+rVV10 single point with band energies (26 atoms, 24 k-points, bands at 1 k-point): 29 s on 4 vCPUs (AMD EPYC).", "HSE06 single point with band energies (26 atoms, 12 k-points, bands at 4 k-points): 26 s on 32 vCPUs (AMD EPYC).", "HSE06 single point, 4 runs (cell with vacuum): from 77 s (26 atoms, 10 k-points) to 6.9 min (104 atoms, 2 k-points) on 16 vCPUs, summing to 13 min.", "Together these used 35 vCPU-hours.", "These runs were for 6 cuts of its faces together."]}}